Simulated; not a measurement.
{"series": "Ions by the loss of Cl from RhCl₃₋ₙBrₙ, in the gas", "what_changes": "the number of Cl ligands that Br replaces, n", "about": "These values are gathered from the members' own records, and the series may have further members that aren't given here. A pair of members is compared in the methods that have both. The methods disagree on it if two put it in opposite orders, each by more than any stated margin, and it's otherwise too close to tell if one is within that margin. Signs are counted likewise. A percentage is null where the mean size is within the margin. Agreement between methods doesn't show that they're right.", "quantities": [{"quantity": "the threshold at 0 K of dissociative attachment, with the electron on what is lost, in eV", "methods_and_checks": ["A threshold is the least energy that an electron has to bring for the parts at rest, with no barrier or resonance calculated, and a negative one means that the step gives out energy. Single points in PySCF, in a triple-zeta basis with diffuse functions (quadruple zeta for CCSD(T)), on ωB97X-D3(BJ) structures, with a shared spin–orbit shift and, unless the value is vertical, zero-point energy. A member may never have been made. Each ion has the lowest form that any start reached. Other isomers weren't searched for, and may lie lower. Thresholds of attachment aren't checked against measurements."], "members": [{"member": "e⁻ + RhCl3 → RhCl2 + Cl⁻", "note": "The methods disagree on the spin of RhCl3: the triplet is lower in PBE0-D3(BJ) and r²SCAN-D4, by up to 0.24 eV. The relaxed RhCl3 is taken as the singlet in every method. The methods disagree on the spin of RhCl3: the quintet is lower in r²SCAN-D4, by up to 0.02 eV. The relaxed RhCl3 is taken as the singlet in every method.", "ωB97M-V": -1.65, "PBE0-D3(BJ)": -1.52, "r²SCAN-D4": -1.26, "B2GP-PLYP-D3(BJ)": -1.27, "CCSD(T)": -1.46}, {"member": "e⁻ + RhCl2Br → RhClBr + Cl⁻", "note": "The methods disagree on the spin of RhCl2Br: the triplet is lower in PBE0-D3(BJ) and r²SCAN-D4, by up to 0.27 eV. The relaxed RhCl2Br is taken as the singlet in every method. The methods disagree on the spin of RhCl2Br: the quintet is lower in r²SCAN-D4, by up to 0.03 eV. The relaxed RhCl2Br is taken as the singlet in every method.", "ωB97M-V": -1.56, "PBE0-D3(BJ)": -1.44, "r²SCAN-D4": -1.19, "B2GP-PLYP-D3(BJ)": -1.13, "CCSD(T)": -1.34}, {"member": "e⁻ + RhClBr2 → RhBr2 + Cl⁻", "note": "The methods disagree on the spin of RhClBr2: the triplet is lower in PBE0-D3(BJ) and r²SCAN-D4, by up to 0.22 eV. The relaxed RhClBr2 is taken as the singlet in every method. The methods disagree on the spin of RhClBr2: the quintet is lower in r²SCAN-D4, by up to 0.05 eV. The relaxed RhClBr2 is taken as the singlet in every method.", "ωB97M-V": -1.49, "PBE0-D3(BJ)": -1.38, "r²SCAN-D4": -1.15, "B2GP-PLYP-D3(BJ)": -1.01, "CCSD(T)": -1.25}], "agreement": {"margin": 0.05, "all methods": {"on_each_member's_sign": {"agree": 3, "disagree": 0}, "on_each_pair's_order": {"agree": 2, "disagree": 0, "too_close_to_tell": 1}}, "PBE0-D3(BJ) against ωB97M-V": {"on_each_member's_sign": {"agree": 3, "disagree": 0}, "on_each_pair's_order": {"agree": 3, "disagree": 0}, "mean_difference": 0.12, "mean_absolute_difference_as_percent_of_the_mean_size": 7.7, "mean_absolute_difference_in_changes_between_members_as_percent_of_their_mean_size": 12.5}, "r²SCAN-D4 against ωB97M-V": {"on_each_member's_sign": {"agree": 3, "disagree": 0}, "on_each_pair's_order": {"agree": 2, "disagree": 0, "too_close_to_tell": 1}, "mean_difference": 0.367, "mean_absolute_difference_as_percent_of_the_mean_size": 23.4, "mean_absolute_difference_in_changes_between_members_as_percent_of_their_mean_size": 31.2}, "B2GP-PLYP-D3(BJ) against ωB97M-V": {"on_each_member's_sign": {"agree": 3, "disagree": 0}, "on_each_pair's_order": {"agree": 3, "disagree": 0}, "mean_difference": 0.43, "mean_absolute_difference_as_percent_of_the_mean_size": 27.4, "mean_absolute_difference_in_changes_between_members_as_percent_of_their_mean_size": 62.5}, "CCSD(T) against ωB97M-V": {"on_each_member's_sign": {"agree": 3, "disagree": 0}, "on_each_pair's_order": {"agree": 3, "disagree": 0}, "mean_difference": 0.217, "mean_absolute_difference_as_percent_of_the_mean_size": 13.8, "mean_absolute_difference_in_changes_between_members_as_percent_of_their_mean_size": 31.3}}}, {"quantity": "the threshold at 0 K of dissociative ionisation, in eV", "methods_and_checks": ["A threshold is the least energy that an electron has to bring for the parts at rest, with no barrier or resonance calculated, and a negative one means that the step gives out energy. Single points in PySCF, in a triple-zeta basis with diffuse functions (quadruple zeta for CCSD(T)), on ωB97X-D3(BJ) structures, with a shared spin–orbit shift and, unless the value is vertical, zero-point energy. A member may never have been made. Each ion has the lowest form that any start reached. Other isomers weren't searched for, and may lie lower. The check that follows covers only the members that are marked as within it. On 16 measured thresholds of dissociative ionisation (of halomethanes, three hydrides and three carbonyls), ωB97M-V is off by a mean of 0.25 eV (2.1%), which passes the limit of 3% that was set beforehand, as do its trends."], "members": [{"member": "e⁻ + RhCl3 → RhCl2⁺ + Cl + 2 e⁻", "note": "The methods disagree on the spin of RhCl3: the triplet is lower in PBE0-D3(BJ) and r²SCAN-D4, by up to 0.24 eV. The relaxed RhCl3 is taken as the singlet in every method. The methods disagree on the spin of RhCl3: the quintet is lower in r²SCAN-D4, by up to 0.02 eV. The relaxed RhCl3 is taken as the singlet in every method. Its own record has more doubts.", "ωB97M-V": 12.28, "PBE0-D3(BJ)": 12.0, "r²SCAN-D4": 11.99, "B2GP-PLYP-D3(BJ)": 12.15, "CCSD(T)": 12.19}, {"member": "e⁻ + RhCl2Br → RhClBr⁺ + Cl + 2 e⁻", "note": "The methods disagree on the spin of RhCl2Br: the triplet is lower in PBE0-D3(BJ) and r²SCAN-D4, by up to 0.27 eV. The relaxed RhCl2Br is taken as the singlet in every method. The methods disagree on the spin of RhCl2Br: the quintet is lower in r²SCAN-D4, by up to 0.03 eV. The relaxed RhCl2Br is taken as the singlet in every method. Its own record has more doubts.", "ωB97M-V": 11.98, "PBE0-D3(BJ)": 11.89, "r²SCAN-D4": 11.99, "B2GP-PLYP-D3(BJ)": 12.13, "CCSD(T)": 11.97}, {"member": "e⁻ + RhClBr2 → RhBr2⁺ + Cl + 2 e⁻", "note": "The methods disagree on the spin of RhClBr2: the triplet is lower in PBE0-D3(BJ) and r²SCAN-D4, by up to 0.22 eV. The relaxed RhClBr2 is taken as the singlet in every method. The methods disagree on the spin of RhClBr2: the quintet is lower in r²SCAN-D4, by up to 0.05 eV. The relaxed RhClBr2 is taken as the singlet in every method. Its own record has more doubts.", "ωB97M-V": 11.78, "PBE0-D3(BJ)": 11.68, "r²SCAN-D4": 11.78, "B2GP-PLYP-D3(BJ)": 12.0, "CCSD(T)": 11.76}], "agreement": {"margin": 0.05, "all methods": {"on_each_member's_sign": {"agree": 3, "disagree": 0}, "on_each_pair's_order": {"agree": 2, "disagree": 0, "too_close_to_tell": 1}}, "PBE0-D3(BJ) against ωB97M-V": {"on_each_member's_sign": {"agree": 3, "disagree": 0}, "on_each_pair's_order": {"agree": 3, "disagree": 0}, "mean_difference": -0.157, "mean_absolute_difference_as_percent_of_the_mean_size": 1.3, "mean_absolute_difference_in_changes_between_members_as_percent_of_their_mean_size": 38.0}, "r²SCAN-D4 against ωB97M-V": {"on_each_member's_sign": {"agree": 3, "disagree": 0}, "on_each_pair's_order": {"agree": 2, "disagree": 0, "too_close_to_tell": 1}, "mean_difference": -0.0933, "mean_absolute_difference_as_percent_of_the_mean_size": 0.8, "mean_absolute_difference_in_changes_between_members_as_percent_of_their_mean_size": 60.0}, "B2GP-PLYP-D3(BJ) against ωB97M-V": {"on_each_member's_sign": {"agree": 3, "disagree": 0}, "on_each_pair's_order": {"agree": 2, "disagree": 0, "too_close_to_tell": 1}, "mean_difference": 0.08, "mean_absolute_difference_as_percent_of_the_mean_size": 1.4, "mean_absolute_difference_in_changes_between_members_as_percent_of_their_mean_size": 70.0}, "CCSD(T) against ωB97M-V": {"on_each_member's_sign": {"agree": 3, "disagree": 0}, "on_each_pair's_order": {"agree": 3, "disagree": 0}, "mean_difference": -0.04, "mean_absolute_difference_as_percent_of_the_mean_size": 0.3, "mean_absolute_difference_in_changes_between_members_as_percent_of_their_mean_size": 16.0}}}, {"quantity": "the threshold at 0 K of dissociative attachment, with the electron on what remains, in eV", "methods_and_checks": ["A threshold is the least energy that an electron has to bring for the parts at rest, with no barrier or resonance calculated, and a negative one means that the step gives out energy. Single points in PySCF, in a triple-zeta basis with diffuse functions (quadruple zeta for CCSD(T)), on ωB97X-D3(BJ) structures, with a shared spin–orbit shift and, unless the value is vertical, zero-point energy. A member may never have been made. Each ion has the lowest form that any start reached. Other isomers weren't searched for, and may lie lower. Thresholds of attachment aren't checked against measurements."], "members": [{"member": "e⁻ + RhCl3 → RhCl2⁻ + Cl", "note": "The methods disagree on the spin of RhCl3: the triplet is lower in PBE0-D3(BJ) and r²SCAN-D4, by up to 0.24 eV. The relaxed RhCl3 is taken as the singlet in every method. The methods disagree on the spin of RhCl3: the quintet is lower in r²SCAN-D4, by up to 0.02 eV. The relaxed RhCl3 is taken as the singlet in every method.", "ωB97M-V": -1.44, "PBE0-D3(BJ)": -1.17, "r²SCAN-D4": -0.87, "B2GP-PLYP-D3(BJ)": -1.22, "CCSD(T)": -1.32}, {"member": "e⁻ + RhCl2Br → RhClBr⁻ + Cl", "note": "The methods disagree on the spin of RhCl2Br: the triplet is lower in PBE0-D3(BJ) and r²SCAN-D4, by up to 0.27 eV. The relaxed RhCl2Br is taken as the singlet in every method. The methods disagree on the spin of RhCl2Br: the quintet is lower in r²SCAN-D4, by up to 0.03 eV. The relaxed RhCl2Br is taken as the singlet in every method.", "ωB97M-V": -1.44, "PBE0-D3(BJ)": -1.16, "r²SCAN-D4": -0.85, "B2GP-PLYP-D3(BJ)": -1.15, "CCSD(T)": -1.29}, {"member": "e⁻ + RhClBr2 → RhBr2⁻ + Cl", "note": "The methods disagree on the spin of RhClBr2: the triplet is lower in PBE0-D3(BJ) and r²SCAN-D4, by up to 0.22 eV. The relaxed RhClBr2 is taken as the singlet in every method. The methods disagree on the spin of RhClBr2: the quintet is lower in r²SCAN-D4, by up to 0.05 eV. The relaxed RhClBr2 is taken as the singlet in every method.", "ωB97M-V": -1.45, "PBE0-D3(BJ)": -1.16, "r²SCAN-D4": -0.85, "B2GP-PLYP-D3(BJ)": -1.09, "CCSD(T)": -1.27}], "agreement": {"margin": 0.05, "all methods": {"on_each_member's_sign": {"agree": 3, "disagree": 0}, "on_each_pair's_order": {"agree": 0, "disagree": 0, "too_close_to_tell": 3}}, "PBE0-D3(BJ) against ωB97M-V": {"on_each_member's_sign": {"agree": 3, "disagree": 0}, "on_each_pair's_order": {"agree": 0, "disagree": 0, "too_close_to_tell": 3}, "mean_difference": 0.28, "mean_absolute_difference_as_percent_of_the_mean_size": 19.4, "mean_absolute_difference_in_changes_between_members_as_percent_of_their_mean_size": null}, "r²SCAN-D4 against ωB97M-V": {"on_each_member's_sign": {"agree": 3, "disagree": 0}, "on_each_pair's_order": {"agree": 0, "disagree": 0, "too_close_to_tell": 3}, "mean_difference": 0.587, "mean_absolute_difference_as_percent_of_the_mean_size": 40.6, "mean_absolute_difference_in_changes_between_members_as_percent_of_their_mean_size": null}, "B2GP-PLYP-D3(BJ) against ωB97M-V": {"on_each_member's_sign": {"agree": 3, "disagree": 0}, "on_each_pair's_order": {"agree": 0, "disagree": 0, "too_close_to_tell": 3}, "mean_difference": 0.29, "mean_absolute_difference_as_percent_of_the_mean_size": 20.1, "mean_absolute_difference_in_changes_between_members_as_percent_of_their_mean_size": null}, "CCSD(T) against ωB97M-V": {"on_each_member's_sign": {"agree": 3, "disagree": 0}, "on_each_pair's_order": {"agree": 0, "disagree": 0, "too_close_to_tell": 3}, "mean_difference": 0.15, "mean_absolute_difference_as_percent_of_the_mean_size": 10.4, "mean_absolute_difference_in_changes_between_members_as_percent_of_their_mean_size": null}}}]}